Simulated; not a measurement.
{"formula": "Sb2TeSe2", "space_group": "R-3m", "property": "Seebeck coefficient against doping and temperature", "of": {"carriers": "electrons"}, "method": {"name": "Boltzmann equation at a constant relaxation time, on r²SCAN's bands with spin–orbit coupling and without rVV10", "program": "The DFT code and BoltzTraP2 26.3.1", "known_error": "In our tests on 18 doped crystals with gaps under 1 eV in r²SCAN, it missed 76 measured coefficients by 24 μV/K in the median, and nine in ten by under 100. Our checks add no k-points between the lines that a note describes, so a value can occasionally be off by several times what they show, above all where many bands cross near an edge, as in a supercell."}, "notes": ["The undoped values hang on the gap, and the coefficient above all on the assumption that electrons and holes have the same relaxation time. At 300 K they hold only for a perfect crystal, since a real one's defects can outnumber so few carriers.", "Each mass is that of one parabolic band with as many electrons and the same conductivity or Seebeck coefficient. Those are of the electrons alone, and count the undoped crystal's own among them.", "The values without an axis are for grains of all orientations side by side.", "While one sign of carrier conducts, the coefficient depends on how the relaxation time changes with energy, and not on its length. The second set of values has scattering in proportion to the density of states, which in doped crystals missed measurements by more, nearly always falling short, and sometimes had the wrong sign.", "Doping only moves the Fermi level in the static crystal's bands, which is crude at 10²¹ per cm³. Phonon drag and polarons are left out, and whether the crystal can be so doped or so heated isn't calculated.", "The remaining notes are on the crystal's structure and ground state.", "Without spin–orbit coupling, a narrow gap in r²SCAN+rVV10 of a compound of Sb, Te, Hg or Tl can be too wide as well as too narrow.", "With spin–orbit coupling a gap in r²SCAN+rVV10 is usually too narrow, so it needn't be nearer the real one than the gap without."], "caution": "Some of these results are doubtful; see the notes after them.", "values": {"net_doping_per_cm3": [1e+18, 1e+19, 1e+20, 1e+21], "seebeck_coefficient_microvolt_per_K": {"300 K": [-374, -212, -90, -58], "600 K": [-248, -321, -162, -89], "900 K": [-49, -189, -224, -116]}, "seebeck_coefficient_with_scattering_by_density_of_states_microvolt_per_K": {"300 K": [-250, -86, -18, -9], "600 K": [-264, -196, -65, -18], "900 K": [-149, -184, -112, -31]}, "seebeck_coefficient_by_axis_microvolt_per_K": {"a": {"300 K": [-369, -207, -89, -55], "600 K": [-273, -318, -158, -85], "900 K": [-80, -207, -219, -111]}, "c": {"300 K": [-429, -256, -101, -74], "600 K": [-84, -346, -186, -109], "900 K": [94, -91, -254, -138]}}, "conductivity_over_relaxation_time_1e18_per_ohm_m_s": {"300 K": [0.15, 1.4, 11, 59], "600 K": [0.22, 1.1, 9.0, 59], "900 K": [1.3, 1.6, 7.8, 57]}, "conductivity_over_relaxation_time_by_axis_1e18_per_ohm_m_s": {"a": {"300 K": [0.21, 2.0, 14, 73], "600 K": [0.29, 1.5, 12, 72], "900 K": [1.6, 2.0, 10, 70]}, "c": {"300 K": [0.034, 0.38, 3.8, 31], "600 K": [0.088, 0.36, 3.3, 31], "900 K": [0.71, 0.74, 3.2, 31]}}, "undoped_seebeck_coefficient_microvolt_per_K": {"300 K": -179, "600 K": -57, "900 K": -29}, "undoped_seebeck_coefficient_with_scattering_by_density_of_states_microvolt_per_K": {"300 K": -308, "600 K": -199, "900 K": -141}, "undoped_seebeck_coefficient_by_axis_microvolt_per_K": {"a": {"300 K": -226, "600 K": -100, "900 K": -61}, "c": {"300 K": 200, "600 K": 166, "900 K": 116}}, "undoped_conductivity_over_relaxation_time_1e18_per_ohm_m_s": {"300 K": 0.0012, "600 K": 0.18, "900 K": 1.3}, "undoped_conductivity_over_relaxation_time_by_axis_1e18_per_ohm_m_s": {"a": {"300 K": 0.0016, "600 K": 0.23, "900 K": 1.6}, "c": {"300 K": 0.0004, "600 K": 0.086, "900 K": 0.71}}, "undoped_carriers_of_each_sign_per_cm3": {"300 K": 4800000000000000.0, "600 K": 9.8e+17, "900 K": 8.9e+18}, "fermi_level_above_the_conduction_band_bottom_eV": {"300 K": [-0.03, 0.04, 0.14, 0.39], "600 K": [-0.13, -0.03, 0.11, 0.37], "900 K": [-0.14, -0.1, 0.06, 0.35]}, "conductivity_mass_in_electron_masses": {"300 K": [0.18, 0.2, 0.26, 0.48], "600 K": [0.26, 0.26, 0.31, 0.48], "900 K": [0.33, 0.33, 0.37, 0.5]}, "seebeck_mass_in_electron_masses": {"300 K": [0.39, 0.49, 0.69, 2.0], "600 K": [0.62, 0.64, 0.74, 1.6], "900 K": [0.8, 0.81, 0.89, 1.4]}, "highest_power_factor_over_relaxation_time_1e10_W_per_m_K2_s": {"300 K": 20, "600 K": 46, "900 K": 77}, "doping_at_that_power_factor_per_cm3": {"300 K": 1e+21, "600 K": 1e+21, "900 K": 1e+21}, "seebeck_coefficient_at_that_power_factor_microvolt_per_K": {"300 K": -58, "600 K": -89, "900 K": -116}, "with_a_coefficient_of_at_least_100_microvolt_per_K": {"highest_power_factor_over_relaxation_time_1e10_W_per_m_K2_s": {"300 K": 9.7, "600 K": 25}, "doping_at_that_power_factor_per_cm3": {"300 K": 5e+19, "600 K": 4e+20}, "seebeck_coefficient_at_that_power_factor_microvolt_per_K": {"300 K": -121, "600 K": -100}}, "gap_of_these_bands_eV": 0.35}, "structure": {"cell": {"a": 4.117, "c": 29.584}, "sites": [["Sb", "6c", 0, 0, 0.403], ["Te", "3a", 0, 0, 0], ["Se", "6c", 0, 0, 0.2131]], "relaxed_in": "r²SCAN+rVV10", "starting_structure": "a calculated one from the Materials Project"}, "ground_state": {"method": "r²SCAN+rVV10", "program": "dft", "energy_above_hull_meV_per_atom": 47, "magnetic_order": "none"}, "notes_on_the_results": {"notes": ["The undoped crystal's own electrons and holes change the coefficient by 10 μV/K or more up to 10¹⁸ per cm³ at 600 K and up to 10¹⁹ at 900 K, and the second set's often at heavier doping and lower temperature too. Those values hang on the gap, and on giving electrons and holes the same relaxation time. r²SCAN usually makes a gap too narrow. HSE06 gives these bands a gap of 0.50 eV.", "The bands have a gap of 0.35 eV, against a gap of 0.52 eV without spin–orbit coupling.", "Within 0.3 eV of their bottom, the conduction bands have minima at Γ (one valley) and at a point near k = (0, 0.11, 1.14) (6 valleys, 0.11 eV higher). Here k is in the reciprocal axes of the conventional cell. Valleys with a barrier of under 15 meV between them count as one. Where two bands cross, the interpolation can make the crossing look like a valley.", "The sums count the calculated bands' states within 1.2 eV of the band edges, with BoltzTraP2's limit on the Fermi function's argument (fd._FD_XMAX) set to 60. For the second set, our script finds the mean squared velocity at each energy in bins of 0.005 meV, on up to eight randomly shifted k-meshes.", "BoltzTraP2 interpolated the bands from 1,824 k-points that symmetry leaves distinct, and misses further points near the edges by about 1 meV. The crystal's lattice planes lie up to 9.9 Å apart, so each k-point near a band edge was put on a line of 16 across the zone, at right angles to those planes. As a check, the sums were repeated with lines of half as many, and with a Fourier series that is smoother from one line to the next, each time with other random shifts. That changes the given tables of Seebeck coefficients and conductivities by 2% or less, with a coefficient's size taken as at least 86 μV/K and at most 500.", "The highest power factor is sought among the dopings of 10¹⁷ to 10²¹ per cm³ that give the coefficient the carriers' own sign, and leave the Fermi level within 0.5 eV of the gap. At 300, 600 and 900 K it is still rising at one of those limits. At 300 and 600 K its coefficient is under 100 μV/K in size, so the carriers' own conduction of heat would leave a poor thermoelectric.", "The remaining notes are on the crystal's structure and ground state.", "Another structure of this formula, one from the Materials Project in space group R3m, lies 38 meV per atom below the crystal."]}, "run_times": {"this_property": ["r²SCAN single point, 2 runs (5 atoms): 4 s (100 k-points) and 5 s (338 k-points) on 4 vCPUs (AMD EPYC).", "r²SCAN single point with band energies, 3 runs (5 atoms, 200 k-points): from 6 s (bands at 24 k-points) to 10 s (bands at 104 k-points) on 4 vCPUs (AMD EPYC), summing to 23 s.", "r²SCAN+SOC single point with band energies, 3 runs (5 atoms, 144 k-points): from 10 s (bands at 42 k-points) to 19 s (bands at 149 k-points) on 16 vCPUs (AMD EPYC), summing to 46 s.", "r²SCAN+SOC single point with band energies, 8 runs (5 atoms, 144 k-points): from 17 s (bands at 12 k-points) to 2.5 min (bands at 216 k-points) on 4 vCPUs, summing to 14 min.", "BoltzTraP2, band interpolation and Boltzmann transport, 3 runs (5 atoms, 6 bands): from 58 s to 2.3 min (both of those: 1,824 irreducible k-points) on 4 vCPUs (AMD EPYC), summing to 4.6 min.", "BoltzTraP2, band interpolation and search for valleys (5 atoms, 6 bands, 317 irreducible k-points): 13 s on 4 vCPUs (AMD EPYC).", "Together these used 90 vCPU-minutes."]}}